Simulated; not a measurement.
{"formula": "Hg5Te4S", "space_group": "R3m", "property": "core-level shift in X-ray photoemission", "of": {"line": "Hg 4f", "reference": "mercury, in space group 166"}, "method": {"name": "r²SCAN without spin–orbit coupling, with a core electron taken out of one atom in a supercell of 160 atoms, and the valence electrons relaxed (ΔSCF). Our own script subtracts the reference crystal's result", "program": "VASP 6.6.1", "known_error": "In our tests on 43 lines of metals it missed the measured shifts by 0.3 eV on average, and Pd's and Pt's in intermetallics were about 0.6 too high."}, "notes": ["The sites of Hg are numbered as the structure lists them, and a value without a site is the mean over its atoms.", "A positive shift is a higher binding energy than the reference's. The initial-state part is from the level's depth in the ground state, and the screening part is positive where the hole is screened less well than in the reference. Satellites, vibrations and surfaces are left out.", "The level's depth is from the crystal's own cell, and the screening part from two runs of the supercell with the same settings, with the hole and without. There the hole's atom is a species of its own, and the others may have softer PAW files.", "The reference was calculated at its measured structure."], "caution": "Some of these results are doubtful; see the notes after them.", "values": {"binding_energy_from_the_fermi_level_eV": 99.94, "binding_energy_shift_eV": 0.04, "initial_state_part_eV": -0.28, "screening_part_eV": 0.32, "binding_energy_from_the_fermi_level_by_site_eV": {"Hg1": 99.85, "Hg2": 99.99, "Hg3": 99.88, "Hg4": 99.98, "Hg5": 99.98}, "binding_energy_shift_by_site_eV": {"Hg1": -0.05, "Hg2": 0.09, "Hg3": -0.03, "Hg4": 0.08, "Hg5": 0.08}, "initial_state_part_by_site_eV": {"Hg1": -0.41, "Hg2": -0.2, "Hg3": -0.36, "Hg4": -0.21, "Hg5": -0.22}, "screening_part_by_site_eV": {"Hg1": 0.36, "Hg2": 0.29, "Hg3": 0.34, "Hg4": 0.3, "Hg5": 0.3}, "counted_from": "the Fermi level", "reference_counted_from": "the Fermi level"}, "structure": {"cell": {"a": 4.53, "c": 55.433}, "sites": [["Hg", "3a", 0, 0, 0], ["Hg", "3a", 0, 0, 0.1949], ["Hg", "3a", 0, 0, 0.3904], ["Hg", "3a", 0, 0, 0.5973], ["Hg", "3a", 0, 0, 0.7925], ["Te", "3a", 0, 0, 0.1443], ["Te", "3a", 0, 0, 0.5467], ["Te", "3a", 0, 0, 0.742], ["Te", "3a", 0, 0, 0.9489], ["S", "3a", 0, 0, 0.3444]], "relaxed_in": "r²SCAN+rVV10", "starting_structure": "a calculated one from the Alexandria database"}, "ground_state": {"method": "r²SCAN+rVV10", "program": "our DFT code", "energy_above_hull_meV_per_atom": 34, "magnetic_order": "none"}, "notes_on_the_results": {"notes": ["The crystal has too few states at the Fermi level to take the hole's electron, so the supercell is left charged, with no correction for that. The energies may be too low by 0.1 to 0.3 eV.", "The remaining notes are on the crystal's structure and ground state.", "The ground state's bands, in r²SCAN+rVV10, touch or overlap only slightly, and that functional can close a real gap."]}, "run_times": {"this_property": ["VASP, r²SCAN ground state with its core levels, 2 runs: 39 s (1 atom, 22×22×22 k-mesh) and 2.0 min (10 atoms, 289 k-points) on 16 vCPUs (AMD EPYC).", "VASP, r²SCAN ΔSCF core-level binding energy from a ground state and a core-hole run, 11 runs: from 4.9 min (27 atoms, 50 k-points) to 80 min (160 atoms, 9 k-points) on 16 vCPUs, summing to 12 h.", "Together these used 186 vCPU-hours.", "Its runs, timed or not, include those on its reference."]}}